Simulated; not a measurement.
{"material": "amorphous Al₅₃Si₃₁La₁₆ oxide", "family": "silicate, aluminate and oxynitride glasses", "design": {"Al": 53, "Mg": 0, "Sr": 0, "La": 16, "Y": 0, "Sc": 0, "Ta": 0, "Ti": 0, "nitrogen": 0}, "nominal_atomic_percent": {"Al": 19.96, "Si": 11.68, "La": 6.03, "O": 62.34}, "method": "A learned potential (a NEP fitted to r²SCAN) cooled 16 melts of about 400 atoms from 3510 K at 7 K/ps in LAMMPS. Anions were kept from pairing in the melts, and any percentage of N in the name is of the anions. The densities and neighbours are the potential's, at 300 K, over the 16 that stayed amorphous. The mean coordination counts the anions around a cation, which lie within 2.4 Å of Al, 3.2 Å of La and 2.1 Å of Si. The neighbours are counted in the same way. The rest are means over small cells, which the potential quenched faster. r²SCAN in the DFT code relaxed the atoms without spin, in a cell whose volume the potential had set, and HSE06 was run on the result. A gap lies between a cell's highest filled and lowest empty levels at Γ, so tail and defect states count. The formation energy is from the elements' crystals and O₂ and N₂ molecules, with no correction. The quench is many orders of magnitude faster than any real melt's, and the glass has no hydrogen or pores, so a deposited film may be denser or lighter. This composition may crystallise or unmix when it is really melted.", "check_against_measurements": {"summary": "This method's density was compared with 56 measurements on bulk silicate, aluminate and oxynitride glasses, of which 23 were new after the potential's last refit. It was 4% low on average and 11% low at worst, in the only glass with Ta, and a change between two glasses was off by 3.7% (root mean square). Only one glass had Ti, and every one with nitrogen also had Mg, Sr, Sc, Y or La. The number density is the same quantity over the known mean mass, so it has the same errors. No deposited film was compared, and nor was any gap, formation energy or coordination number.", "properties": {"density": {"bar": "met", "least_change_taken_as_resolved": "8%"}, "number density": {"bar": "met", "least_change_taken_as_resolved": "8%"}}}, "density_g_per_cm3": {"mean": 3.344, "standard_error": 0.014}, "atoms_per_nm3": {"mean": 74.552, "standard_error": 0.265}, "mean_coordination": {"mean": 4.66, "standard_error": 0.011}, "formation_energy_ev_per_atom": {"mean": -3.182, "standard_error": 0.004}, "r2scan_gap_ev": {"mean": 4.555, "standard_error": 0.073}, "hse06_gap_ev": {"mean": 5.83, "standard_error": 0.066}, "each_glass_density_g_per_cm3": [3.392, 3.32, 3.267, 3.282, 3.321, 3.331, 3.276, 3.406, 3.311, 3.402, 3.355, 3.303, 3.315, 3.443, 3.353, 3.426], "neighbours": {"Al": {"O": {"number": 4.252, "distance_angstrom": 1.8}}, "La": {"O": {"number": 7.288, "distance_angstrom": 2.598}}, "Si": {"O": {"number": 4.0, "distance_angstrom": 1.633}}}, "small_cells": {"asked": 6, "relaxed": 6, "with_hse06": 6, "whose_relaxation_ended_early": 0, "with_crystalline_order": 0}, "run_times": ["a learned potential's quench at 7 K/ps in LAMMPS, 4 melts to a run, 4 runs (401 atoms): 3,512 to 3,620 s each on 4 vCPUs (AMD EPYC).", "a learned potential's quench of 6 small cells in LAMMPS (77 atoms): 250 s on 4 vCPUs (AMD EPYC).", "r²SCAN relaxation, 6 runs (77 to 82 atoms): 21 to 56 s each on 16 vCPUs (AMD EPYC, Intel Xeon).", "r²SCAN single point, 6 runs (77 to 82 atoms): 7 to 12 s each on 16 vCPUs (AMD EPYC, Intel Xeon).", "HSE06 single point, 6 runs (77 to 82 atoms): 16 to 21 s each on 16 vCPUs (AMD EPYC)."]}